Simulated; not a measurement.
{"reaction": "GaH3(OMe2) → GaH3 + Me2O", "what": "Loss of OMe2 from (dimethyl ether)trihydridogallium as a neutral molecule, in the gas", "ligands": {"OMe2": "dimethyl ether"}, "about": "Each species is calculated as one uncharged molecule in vacuum, in its lowest form found, whatever its form in a real solid, liquid or vapour. Molecules are chosen to fill series, and some have never been made.", "series": ["Loss of OMe2 from MH3(OMe2) as a neutral molecule, in the gas", "Loss of L from GaH3L as a neutral molecule, in the gas", "Loss of OMe2 from Ga(OMe2)Z3 as a neutral molecule, in the gas"], "method": {"program": "The DFT code, in Gaussian basis sets, with all electrons and scalar relativity (X2C).", "structures": "Shapes, conformers and spins were searched with the learned potential OrbMol-v2. The lowest few of each spin were then relaxed in PBE0-D3(BJ), which also gave the harmonic vibrations. That used x2c-TZVPPall on C and H, and the energies' basis on other atoms.", "energies": "Single points on those structures, each with a search for lower electronic states, in x2c-TZVPPall (quadruple zeta from K on) with added diffuse functions, and with no counterpoise correction. Open shells are unrestricted, and so is a singlet where that lowers it. Each species has the spin that is lowest in ωB97M-V, which is the main method. ωB97M(2) is a double hybrid.", "CCSD(T)": "On restricted Hartree–Fock orbitals, in x2c-TZVPPall, plus MP2's change on going to x2c-QZVPPall with added diffuse functions. Hf to Hg instead have cc-pwCVTZ-PP and cc-pwCVQZ-PP, with core potentials. The valence is correlated, with any shells just under it, and the rest is frozen. It isn't extrapolated to a complete basis.", "thermal_terms": "An ideal gas at 1 bar, of rigid rotors with PBE0-D3(BJ)'s unscaled harmonic vibrations. The entropy of modes under about 100 cm⁻¹ is damped by Grimme's formula. Only one conformer counts, so entropies and free energies of floppy molecules are rough. All the methods share these terms, and the spin–orbit shift.", "charges_and_bond_orders": "Intrinsic charges and spin populations come from the DFT code's own form of intrinsic atomic orbitals, and bond orders are Wiberg–Mayer indices in similar orbitals.", "spin_orbit_coupling": "Only degenerate radicals' first-order lowering is counted, from their PBE0 orbitals, or for a free atom from the DFT code's built-in PBE atom."}, "check_against_measurements": "On 25 measured binding enthalpies of neutral ligands (mostly CO on transition metals, and amines and ethers on group 13), ωB97M-V is off by a mean of 13 kJ/mol (12%), and misses the marks that were set beforehand. Its changes between like molecules are 52% off, and 23 of the 27 clear ones have the right sign. The other methods' mean errors are PBE0-D3(BJ) 14% (a miss), r²SCAN-D4 17% (a miss), ωB97M(2) 27% (a miss), CCSD(T) 9.9% on 18. CCSD(T)'s leaves out 2 cases with a free Cu atom or opposed spins, withheld by a rule made after this check showed that such values can be far off.", "check_of_the_search": "Of 139 random reactions that were searched again, with 2.5 times the effort and other random starts, 0 of 263 species and 2 of 32 saddles came out over 4 kJ/mol lower. The largest fall in a barrier was 41 kJ/mol (13%). The reaction enthalpies moved by a mean of 0.1 kJ/mol (0.04%). That leaves out 1 whose repeat hadn't ended.", "products_less_reactants": {"enthalpy_at_298_K_kJ_per_mol": {"ωB97M-V": 63.6, "PBE0-D3(BJ)": 60.7, "r²SCAN-D4": 67.4, "ωB97M(2)": 66.7, "CCSD(T)": 67.8}, "agreement": "The 5 values agree on its sign. They span 7 kJ/mol, or 11% of ωB97M-V's.", "its_parts_kJ_per_mol": {"ωB97M-V electronic energy": 71.8, "spin–orbit shift": 0.0, "PBE0-D3(BJ) zero-point energy": -10.1, "heating to 298 K": 1.9}, "PBE0-D3(BJ)_entropy_at_298_K_J_per_mol_K": 129, "ωB97M-V_Gibbs_energy_at_1_bar_kJ_per_mol": {"298 K": 25, "500 K": -1, "700 K": -27}, "D3(BJ)_dispersion's_part_of_PBE0's_value_kJ_per_mol": 8.6}, "the_broken_bond_in_PBE0-D3(BJ)": {"ligand": "OMe2", "distances_Å": {"Ga–O": 2.146}, "bond_order": 0.32, "relaxed_force_constant_N_per_m": 65, "ligand's_intrinsic_charge_e": 0.19, "ligand's_Bader_charge_e": 0.05, "electronic_energy_to_part_the_unrelaxed_fragments_kJ_per_mol": 80, "their_relaxation_afterwards_kJ_per_mol": {"the rest": -8, "the ligand": -2}}, "ceilings_on_the_rate": {"method": "A rough ceiling, as no path was searched: the equilibrium constant, times the rate at which the two products would rejoin if every collision of hard spheres 5 Å across did so, and at most kT/h. A barrier to rejoining, a change of spin or the need to line up makes the real rate lower, perhaps by powers of ten. It's the forward rate alone, in the high-pressure limit, so a small molecule at a reactor's pressure can be far slower, and a surface far faster. The rates aren't checked against measurements, and an error of 10 kJ/mol changes one 8-fold at 300 °C. The methods share their entropies, whose error can be tenfold too, and isn't in the spread.", "200 °C": {"log10_of_the_rate_per_s": {"ωB97M-V": 9.6, "PBE0-D3(BJ)": 9.9, "r²SCAN-D4": 9.2, "ωB97M(2)": 9.3, "CCSD(T)": 9.2}, "spread_across_methods_in_powers_of_ten": 0.8, "in_ωB97M-V": {"set_by": "the products' parting", "ΔH_kJ_per_mol": 62, "log10_of_the_prefactor_of_exp(−ΔH/RT)_per_s": 16.4}}, "300 °C": {"log10_of_the_rate_per_s": {"ωB97M-V": 10.8, "PBE0-D3(BJ)": 11.1, "r²SCAN-D4": 10.4, "ωB97M(2)": 10.5, "CCSD(T)": 10.4}, "spread_across_methods_in_powers_of_ten": 0.6, "in_ωB97M-V": {"set_by": "the products' parting", "ΔH_kJ_per_mol": 60, "log10_of_the_prefactor_of_exp(−ΔH/RT)_per_s": 16.3}}, "400 °C": {"log10_of_the_rate_per_s": {"ωB97M-V": 11.6, "PBE0-D3(BJ)": 11.8, "r²SCAN-D4": 11.3, "ωB97M(2)": 11.4, "CCSD(T)": 11.3}, "spread_across_methods_in_powers_of_ten": 0.6, "in_ωB97M-V": {"set_by": "the products' parting", "ΔH_kJ_per_mol": 59, "log10_of_the_prefactor_of_exp(−ΔH/RT)_per_s": 16.1}}}, "species": [{"species": "GaH3(OMe2)", "name": "(dimethyl ether)trihydridogallium", "formula": "C2H9GaO", "spin": "singlet", "starts_relaxed": {"by the learned potential": 32, "by DFT, until clearly higher": 1}, "in_PBE0-D3(BJ)": {"bonds_to_the_centre": [{"ligand": "H", "count": 3, "distances_Å": {"Ga–H": 1.561}, "bond_order": 0.95, "relaxed_force_constant_N_per_m": 218, "ligand's_intrinsic_charge_e": -0.17}, {"ligand": "OMe2", "count": 1, "distances_Å": {"Ga–O": 2.146}, "bond_order": 0.32, "relaxed_force_constant_N_per_m": 65, "ligand's_intrinsic_charge_e": 0.19}], "angles_degrees": {"H–Ga–H": [118, 120], "H–Ga–O": [96, 97]}, "centre's_charge_e": {"intrinsic": 0.35, "Bader": 1.23}, "dipole_moment_D": 3.95, "highest_filled_level_eV": -7.64, "orbital_gap_eV": 7.26, "zero_point_energy_kJ_per_mol": 269.0, "entropy_at_298_K_J_per_mol_K": 353, "strongest_harmonic_infrared_bands_[cm⁻¹,km/mol]": [[755, 537], [1194, 71], [1916, 262], [1945, 290], [3035, 66]], "atoms_Å": "Ga 0.000 0.000 0.000; H 0.985 -0.982 0.708; H -0.850 -0.485 -1.215; H 0.249 1.540 0.158; C -2.745 0.589 1.107; O -1.566 -0.115 1.463; C -1.141 0.168 2.787; H -3.553 0.321 1.791; H -3.001 0.292 0.093; H -2.571 1.669 1.142; H -1.930 -0.107 3.492; H -0.252 -0.431 2.973; H -0.900 1.229 2.894"}}, {"species": "GaH3", "name": "gallium trihydride", "formula": "H3Ga", "spin": "singlet", "starts_relaxed": {"by the learned potential": 16, "by DFT, until clearly higher": 3}, "in_PBE0-D3(BJ)": {"bonds_to_the_centre": [{"ligand": "H", "count": 3, "distances_Å": {"Ga–H": 1.554}, "bond_order": 0.95, "relaxed_force_constant_N_per_m": 228, "ligand's_intrinsic_charge_e": -0.16}], "angles_degrees": {"H–Ga–H": [120]}, "centre's_charge_e": {"intrinsic": 0.47, "Bader": 1.18}, "dipole_moment_D": 0.0, "highest_filled_level_eV": -8.59, "orbital_gap_eV": 6.77, "zero_point_energy_kJ_per_mol": 49.2, "entropy_at_298_K_J_per_mol_K": 218, "strongest_harmonic_infrared_bands_[cm⁻¹,km/mol]": [[732, 157], [766, 275], [1989, 496]], "atoms_Å": "Ga 0.000 0.000 0.000; H 0.301 0.939 -1.200; H 1.107 -0.299 1.048; H -1.408 -0.639 0.152"}}, {"species": "Me2O", "name": "dimethyl ether", "formula": "C2H6O", "smiles": "COC", "spin": "singlet"}], "run_times": ["search over shapes, conformers and spins, with the learned potential OrbMol-v2, 3 runs (4 to 13 atoms): 13 to 69 s each on 4 vCPUs (AMD EPYC).", "PBE0-D3(BJ) relaxations and vibrations, in the DFT code, 3 runs (4 to 13 atoms): 11 to 107 s each on 4 vCPUs (AMD EPYC).", "single points in four functionals, with PBE0's charges and bond orders, in the DFT code, 3 runs (4 to 13 atoms): 22 to 83 s each on 4 vCPUs (AMD EPYC).", "CCSD(T) in a triple-zeta basis, and MP2 in a quadruple-zeta one, in the DFT code (13 atoms): 29 s on 16 vCPUs (AMD EPYC).", "CCSD(T) in a triple-zeta basis, and MP2 in a quadruple-zeta one, in the DFT code (4 atoms): 6 s on 4 vCPUs (AMD EPYC).", "CCSD(T) in a triple-zeta basis, and MP2 in a quadruple-zeta one, in the DFT code (9 atoms): 9 s on 8 vCPUs (AMD EPYC).", "PBE0-D3(BJ) single points of the two unrelaxed fragments, in the DFT code (4 atoms): 5 s on 4 vCPUs (AMD EPYC)."]}